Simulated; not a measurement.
{"film": "amorphous WO₃", "guest": "Ga", "method": "Plane-wave PAW DFT in our DFT code, at Γ, in fixed periodic cells with one added atom of the guest. Many starts were proposed by a learned potential, and r²SCAN found every structure here, with a cutoff of 330 eV, coarse grids and a held total spin. Energies are single points at those structures, with a free spin and the program's search for lower electronic states, in r²SCAN, r²SCAN+rVV10 and PBEsol at 570 eV, and in HSE06 and DD-PBE0 at 510 eV. (The cutoffs are smooth, and the program's warnings quote their upper ends, 10% higher.) Another method may prefer another site, spin or path than r²SCAN's. DD-PBE0 is PBE0 with 1/ε∞ of exact exchange, here 0.29. A full shell with a wide gap was tested for a magnetic state only in r²SCAN. There is no spin–orbit coupling, and no thermal or zero-point term. A cell's highest filled and lowest empty Kohn–Sham levels are given where they lie at the guest, shifted for its images, which can put them outside the gap.", "cells": "The film is modelled by 6 periodic cells, with no surface, which were chosen from 7 for a low energy and a wide gap. First the learned potential PET-MAD-S 1.6 quenched them from the melt at a median rate of about 70 K/ps, with springs to keep hot anions from pairing. r²SCAN, in an earlier build of our DFT code, then aged each by keeping whichever of over 100 local disturbances lowered it, and r²SCAN+rVV10 relaxed it to zero stress. The cells that are wide enough to use are open ones, with large voids and many terminal O. This record uses 2 of them.", "check_against_measurements": "We found no measured energy of solution or charge level to check these against. Ten ions' bonds in silica, two silicate glasses and As₂Se₃ were a mean of 3.7% from those in X-ray absorption, and mostly too long, which missed our mark of 3%. The measured ions have compensating charges nearby, which these lack, and six are in a glass of another composition.", "known_errors": "Cells scatter by a median 0.14 eV, and in 10 trials another seed's first search moved the stablest energy by a mean of 0.15 eV (each about 6% of a typical one), and at worst by 0.65 eV. In cells four times as large, 9 energies at charge +1 moved by a mean of 0.02 eV (about 1%), 16 at +2 by 0.10 eV (2%), and 10 at higher charges by 0.25 eV (5%), and at worst by 0.53 eV. About a tenth of charged sites have a potential that is centred away from the guest, and can be further off. VASP's r²SCAN, at the same structures, differed from 21 energies of solution by a mean of 0.04 eV (1.5%). A search twice as hard found a site over 0.1 eV lower for 16 of 81 charges, and ended that much higher for 3. Real films have rarer and deeper sites, and other defects, than a few small cells do, and their density may differ.", "film_alone": {"atoms_in_a_cell": {"O": 81, "W": 27}, "density_g_per_cm3": 5.0, "gap_at_Γ_eV": {"r²SCAN": 2.71, "r²SCAN+rVV10": 2.71, "PBEsol": 2.35, "HSE06": 3.7, "DD-PBE0": 4.81}}, "definitions": "An energy of solution is that of moving one atom from its own crystal (orthorhombic (α) Ga, relaxed in each semilocal method on a dense mesh), or from the vacuum, to the lowest site found in a cell. Any electrons go to or from the middle of that method's gap. A real contact sets another Fermi level, and each eV higher adds the charge × 1 eV, so a negative energy needn't mean that the metal dissolves. A charge is the whole cell's, and needn't be the guest's oxidation state. Its images are corrected by Kumagai and Oba's scheme. Charges from 0 to +3 were tried. A learned potential relaxed over 100 starts in a cell, in its voids and its bonds, and at each charge r²SCAN relaxed the lowest few and some others. In cell 1 r²SCAN also started from low sites found there for In, Al and Ir. In cell 2 r²SCAN also started from low sites found there for Ir, Ru and Al. The guest replaces no atom, so a slow reaction with the film could end lower. A charge has values only if r²SCAN leaves no loose electron, hole or spin in the film in at least half of the cells, though the film's own bonds may take up or give a pair of electrons. A level under 0 or over the gap lies in a band. Two of the film's atoms count as bonded up to 0.33 Å over their covalent radii's sum, unless both are Si, Ge, B or P and they share two or more N, O or C neighbours. A bond is listed as broken or made only if their distance also changes by over 0.5 Å, and a metal's contacts with metals, Si or Ge aren't listed.", "stablest_charge_at_mid-gap": {"r²SCAN": "+3", "r²SCAN+rVV10": "+3", "PBEsol": "+3", "HSE06": "+3", "DD-PBE0": "+3"}, "its_mean_energy_of_solution_eV": {"from_its_crystal": {"r²SCAN": -5.77, "r²SCAN+rVV10": -5.47, "PBEsol": -4.96}, "from_the_free_atom": {"r²SCAN": -8.61, "r²SCAN+rVV10": -8.5, "PBEsol": -8.02, "HSE06": -9.58, "DD-PBE0": -9.82}}, "references'_moments_μB": {"the_free_atom": 1.0}, "methods_agree_on": {"the_sign_from_its_crystal": true, "the_sign_from_the_free_atom": true}, "by_charge": {"+3": {"mean_from_its_crystal_eV": {"r²SCAN": -5.77, "r²SCAN+rVV10": -5.47, "PBEsol": -4.96}, "mean_from_the_free_atom_eV": {"r²SCAN": -8.61, "r²SCAN+rVV10": -8.5, "PBEsol": -8.02, "HSE06": -9.58, "DD-PBE0": -9.82}, "r²SCAN_lowest_sites": {"cell 1": {"from_its_crystal_eV": -5.78, "charge_correction_in_that_eV": 0.84, "film's_bonds_changed": {"broken": {"W–O": 27}, "made": {"W–O": 25}}, "neighbours_Å": "O 1.81, O 1.82, O 1.83, O 1.86", "guest's_Bader_charge_e": 2.09, "cell's_moment_μB": 0, "atoms_within_3.6_Å_of_the_guest_xyz": "O 1.17 -1.27 0.56; O -1.42 -0.05 1.13; O -0.48 -0.20 -1.76; O 0.62 1.74 0.25; O -3.04 1.18 -0.79; W 0.40 3.21 1.25; W -1.71 -0.62 -3.01; W -2.69 -0.55 2.29; W 2.67 -2.06 1.21"}, "cell 2": {"from_its_crystal_eV": -5.76, "charge_correction_in_that_eV": 0.35, "film's_bonds_changed": {"broken": {"W–O": 11}, "made": {"W–O": 7}}, "neighbours_Å": "O 1.82, O 1.83, O 1.84, O 1.85", "guest's_Bader_charge_e": 2.08, "cell's_moment_μB": 0, "atoms_within_3.6_Å_of_the_guest_xyz": "O -1.77 -0.39 0.13; O 0.23 1.64 0.78; O 0.75 0.10 -1.68; O 0.73 -1.55 0.71; O -1.46 -2.58 1.70; W 0.28 -3.02 1.65; W -2.98 -1.54 0.83; O 1.43 0.01 3.17; W 1.26 3.12 0.90; W 2.08 0.15 -2.89"}}}}, "charges_with_no_value": {"0": "In r²SCAN an electron lies in the film, away from the guest, in most or all of the cells.", "+1": "In r²SCAN an electron lies in the film, away from the guest, in most or all of the cells.", "+2": "In r²SCAN an electron lies in the film, away from the guest, in most or all of the cells."}, "doubts": ["Some of these results are doubtful; see the notes after them."], "notes_on_the_results": {"doubts": ["At charge +3 in cell 1, the film ends 0.59 eV lower in r²SCAN once the guest is taken out again, and that gain isn't counted.", "At charge +3 in cell 2, the film ends 0.09 eV lower in r²SCAN once the guest is taken out again, and that gain isn't counted."]}, "run_times": ["the guest's starting places, by geometry alone, 2 runs: 12 s each on 4 vCPUs (Intel Xeon).", "relaxations with a learned potential, and not DFT, 16 runs (109 atoms): 7 to 30 s each on one shared H100.", "relaxations at each charge, in r²SCAN at the searches' cutoff, in our DFT code, 2 runs (109 atoms): 2,513 to 2,629 s each on 8 vCPUs (Intel Xeon).", "relaxations at each charge, in r²SCAN at the searches' cutoff, in our DFT code, 4 runs (109 atoms): 2 to 767 s each on 4 vCPUs (AMD EPYC, AMD EPYC 9755).", "relaxations of the film with the guest taken out, in r²SCAN at the searches' cutoff, in our DFT code, 3 runs (108 atoms): 283 to 532 s each on 4 vCPUs (AMD EPYC, AMD EPYC 9755).", "single points in r²SCAN, with the search for lower states, in our DFT code, 3 runs (108 atoms): 109 to 348 s each on 8 vCPUs (AMD EPYC 9755).", "single points in r²SCAN, then r²SCAN+rVV10, then PBEsol, with the search for lower states, in our DFT code, 4 runs (108 to 109 atoms): 149 to 259 s each on 8 vCPUs (AMD EPYC, AMD EPYC 9755).", "single points in HSE06, then DD-PBE0, with the search for lower states, in our DFT code, 2 runs (108 atoms): 16 to 29 s each on one H200.", "single points in HSE06, then DD-PBE0, with the search for lower states, in our DFT code, 2 runs (109 atoms): 21 to 23 s each on one H100.", "the free atom in r²SCAN, in our DFT code (1 atoms): 166 s on 8 vCPUs (AMD EPYC).", "the free atom in r²SCAN+rVV10, in our DFT code (1 atoms): 173 s on 8 vCPUs (AMD EPYC).", "the free atom in PBEsol, in our DFT code (1 atoms): 154 s on 8 vCPUs (AMD EPYC).", "the free atom in HSE06, in our DFT code (1 atoms): 164 s on 8 vCPUs (AMD EPYC).", "the free atom in DD-PBE0, in our DFT code (1 atoms): 562 s on 8 vCPUs (Intel Xeon).", "the guest's own crystal, relaxed in r²SCAN, in our DFT code (4 atoms): 36 s on 8 vCPUs (AMD EPYC).", "the guest's own crystal, relaxed in r²SCAN+rVV10, in our DFT code (4 atoms): 31 s on 8 vCPUs (AMD EPYC).", "the guest's own crystal, relaxed in PBEsol, in our DFT code (4 atoms): 22 s on 8 vCPUs (AMD EPYC)."]}